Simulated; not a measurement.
{"pair": "Rb–Te", "atomic_numbers": [37, 52], "series": ["Short-range repulsion between Rb and another atom", "Short-range repulsion between Te and another atom"], "about": "The energy of two neutral atoms as they're pushed together, over that of the separate atoms in the same method. It sets how an ion scatters and slows in plasma etching, sputtering and implantation. Each value is that of the lowest electronic state found with the nuclei at rest. A real collision can be too fast to stay in that state, and can eject electrons, and in a solid the neighbours change the last few eV.", "method": "All-electron calculations in PySCF, spin-unrestricted, with scalar relativity (spin-free X2C), Gaussian nuclei, density fitting and no spin–orbit coupling. The basis is Dyall's uncontracted all-electron triple-zeta one, to which we added even-tempered diffuse functions, and d and f functions in its gaps. It has no counterpoise correction. Of the functionals, r²SCAN is the main one, and only ωB97M-V has a term for dispersion.", "search": "At each distance r²SCAN searched the spins and the numbers of filled σ, π, δ and φ orbitals, in the like double-zeta basis, with real orbitals and the symmetry C2v. It moved one electron at a time, tried the neighbouring distances' configurations and orbitals, and tried opposite spins on the two atoms. The other methods ranked up to twelve of its configurations within 2 eV of its lowest, in that basis. Its own lowest few and each of theirs were then run in the triple-zeta basis, where each method gives its lowest. They all start from r²SCAN's orbitals, so they can miss a state that it puts higher or lacks, as where Hartree–Fock would part the two spins further, or slide into another of the same symmetry. No solution's stability was tested, so one may be a saddle point, and too high. For each free atom, up to eight within 2 eV were run in every method. A d-block atom was also run from every high-spin filling of its s and d orbitals, and of their hybrids. Under about 100 eV, Hartree–Fock then made a like search of its own for the pair, and gives the lower of its two results. MP2 and CCSD(T) weren't run on that search's states.", "correlated_methods": "CCSD(T) is unrestricted MP2 in the triple-zeta basis, plus the difference between CCSD(T) and MP2 in the double-zeta one, without its highest empty orbitals. For the pair it's the lowest over the configurations that are lowest in r²SCAN, ωB97M-V or MP2. A run with an amplitude over 0.6 has broken down, and isn't counted, for the pair or for an atom. CCSD(T) also needs the same Hartree–Fock determinant in both bases. So under 100 eV it isn't given where a jump in the difference between their MP2 correlation energies suggests otherwise, as at about 0.2% of points. MP2 and CCSD(T) correlate the outer 25 of the 89 electrons, and are given only at distances where a gap still lies between those and the rest. In MP2 tests of four heavy pairs that freeze shallow shells, that raised the repulsion by up to 4% at 20 to 110 eV, and by up to 16% at a few eV.", "formulas": "ZBL, Kr–C and Molière aren't calculations of this pair. They're the general screened Coulomb formulas that simulators of sputtering and implantation use, with the last two on Firsov's screening length, as in SDTrimSP's manual (Mutzke et al., report IPP 2019-02).", "numerical_checks": "A sample of 89 pairs was searched again, about twice as widely. Atoms with open d shells are the hardest to search, and there is one such atom in 39 of those pairs, and two in 14. Of the sample's 1845 distances, the second search was over 0.05 eV lower at 5 (at worst by 0.08 eV, for Mg–La at 2.2 Å, or 4% of its energy of 2.11 eV), and the first at 4 (at worst by 0.12 eV, for Br–Zr at 2 Å, or 7.1% of its energy of -1.67 eV). At 24 test geometries of 12 pairs, a much finer grid, exact integrals on the same density, and dropping fewer nearly dependent functions each moved r²SCAN's repulsion by at most 0.004 eV, and at most 0.7%.", "lab_check": "This sort of pair hasn't been checked against measurements, which we have only for pairs of noble gases. Pairs of noble gases missed our check against 26 curves of 14 pairs, which were fitted to the scattering of fast beams between 1954 and 1974, and mostly come from one review (Leonas, Sov. Phys. Usp. 15, 266 (1973)). At the middles of those curves, from 0.4 to 78 eV, r²SCAN's closest approach is off by a mean 5.4% (the mark was 5%, the signed mean is +3.7% and the worst 13%), CCSD(T)'s by 5.4% and the ZBL formula's by 9.7%. In its changes between pairs, of a mean 0.61 Å, r²SCAN is off by 21% (the mark was a third), with the right sign in 219 of the 222 over 0.1 Å.", "free_atoms_in_r²SCAN": {"Rb": {"spin": 1, "highest_filled_level_eV": -2.49}, "Te": {"spin": 2, "highest_filled_level_eV": -5.5}}, "energies_eV": [{"distance_Å": 0.3, "r²SCAN": 11242.3, "LDA": 11214.3, "PBE0": 11235.4, "ωB97M-V": 11242.2, "Hartree–Fock": 11256.7, "ZBL": 11592.0, "Kr–C": 10964.1, "Molière": 11679.0}, {"distance_Å": 0.35, "r²SCAN": 7703.0, "LDA": 7679.3, "PBE0": 7698.6, "ωB97M-V": 7704.3, "Hartree–Fock": 7721.5, "ZBL": 7754.1, "Kr–C": 7319.2, "Molière": 8161.1}, {"distance_Å": 0.4, "r²SCAN": 5336.0, "LDA": 5316.6, "PBE0": 5332.3, "ωB97M-V": 5336.5, "Hartree–Fock": 5350.7, "MP2": 5345.5, "CCSD(T)": 5346.3, "ZBL": 5369.2, "Kr–C": 5045.9, "Molière": 5880.0}, {"distance_Å": 0.45, "r²SCAN": 3786.8, "LDA": 3770.9, "PBE0": 3784.4, "ωB97M-V": 3787.9, "Hartree–Fock": 3801.2, "MP2": 3795.1, "CCSD(T)": 3796.0, "ZBL": 3821.9, "Kr–C": 3570.3, "Molière": 4329.5}, {"distance_Å": 0.5, "r²SCAN": 2783.2, "LDA": 2769.6, "PBE0": 2781.1, "ωB97M-V": 2784.2, "Hartree–Fock": 2795.2, "MP2": 2790.0, "CCSD(T)": 2791.0, "ZBL": 2782.2, "Kr–C": 2581.3, "Molière": 3239.3}, {"distance_Å": 0.6, "r²SCAN": 1616.4, "LDA": 1606.0, "PBE0": 1614.7, "ωB97M-V": 1617.6, "Hartree–Fock": 1626.7, "MP2": 1620.9, "CCSD(T)": 1621.8, "ZBL": 1553.7, "Kr–C": 1420.9, "Molière": 1875.7}, {"distance_Å": 0.7, "r²SCAN": 975.6, "LDA": 967.1, "PBE0": 974.3, "ωB97M-V": 976.6, "Hartree–Fock": 985.3, "MP2": 979.2, "CCSD(T)": 980.2, "ZBL": 914.5, "Kr–C": 824.7, "Molière": 1120.6}, {"distance_Å": 0.8, "r²SCAN": 592.9, "LDA": 586.4, "PBE0": 592.0, "ωB97M-V": 593.8, "Hartree–Fock": 600.4, "MP2": 595.0, "CCSD(T)": 596.0, "ZBL": 559.7, "Kr–C": 497.5, "Molière": 684.2}, {"distance_Å": 0.9, "r²SCAN": 372.8, "LDA": 367.7, "PBE0": 372.2, "ωB97M-V": 373.6, "Hartree–Fock": 378.8, "MP2": 374.0, "CCSD(T)": 374.9, "ZBL": 353.2, "Kr–C": 308.8, "Molière": 424.5}, {"distance_Å": 1.0, "r²SCAN": 244.8, "LDA": 240.7, "PBE0": 244.4, "ωB97M-V": 245.5, "Hartree–Fock": 250.1, "MP2": 245.5, "CCSD(T)": 246.4, "ZBL": 228.7, "Kr–C": 195.8, "Molière": 266.7}, {"distance_Å": 1.1, "r²SCAN": 166.3, "LDA": 162.7, "PBE0": 165.9, "ωB97M-V": 166.9, "Hartree–Fock": 171.1, "MP2": 166.8, "CCSD(T)": 167.6, "ZBL": 151.3, "Kr–C": 126.1, "Molière": 169.3}, {"distance_Å": 1.2, "r²SCAN": 115.1, "LDA": 112.0, "PBE0": 114.8, "ωB97M-V": 115.6, "Hartree–Fock": 119.4, "MP2": 115.4, "CCSD(T)": 116.2, "ZBL": 102.2, "Kr–C": 82.25, "Molière": 108.3}, {"distance_Å": 1.3, "r²SCAN": 80.11, "LDA": 77.14, "PBE0": 79.77, "ωB97M-V": 80.44, "Hartree–Fock": 83.82, "MP2": 80.11, "CCSD(T)": 80.84, "ZBL": 70.2, "Kr–C": 54.15, "Molière": 69.81}, {"distance_Å": 1.4, "r²SCAN": 55.66, "LDA": 53.06, "PBE0": 55.37, "ωB97M-V": 55.94, "Hartree–Fock": 59.03, "MP2": 55.66, "CCSD(T)": 56.31, "ZBL": 49.04, "Kr–C": 35.93, "Molière": 45.25}, {"distance_Å": 1.5, "r²SCAN": 38.71, "LDA": 36.45, "PBE0": 38.47, "ωB97M-V": 38.96, "Hartree–Fock": 41.75, "MP2": 38.72, "CCSD(T)": 39.28, "ZBL": 34.77, "Kr–C": 23.99, "Molière": 29.49}, {"distance_Å": 1.6, "r²SCAN": 27.02, "LDA": 25.04, "PBE0": 26.83, "ωB97M-V": 27.23, "Hartree–Fock": 29.77, "MP2": 27.04, "CCSD(T)": 27.52, "ZBL": 25.0, "Kr–C": 16.1, "Molière": 19.3}, {"distance_Å": 1.8, "r²SCAN": 13.22, "LDA": 11.7, "PBE0": 13.12, "ωB97M-V": 13.44, "Hartree–Fock": 15.69, "MP2": 13.37, "CCSD(T)": 13.73, "ZBL": 13.38, "Kr–C": 7.34, "Molière": 8.361}, {"distance_Å": 2.0, "r²SCAN": 5.982, "LDA": 4.832, "PBE0": 5.959, "ωB97M-V": 6.177, "Hartree–Fock": 8.301, "MP2": 6.227, "CCSD(T)": 6.531, "ZBL": 7.451, "Kr–C": 3.392, "Molière": 3.668}, {"distance_Å": 2.2, "r²SCAN": 2.032, "LDA": 1.147, "PBE0": 2.036, "ωB97M-V": 2.141, "Hartree–Fock": 3.945, "MP2": 2.269, "CCSD(T)": 2.479, "ZBL": 4.277, "Kr–C": 1.584, "Molière": 1.625}, {"distance_Å": 2.4, "r²SCAN": -0.122, "LDA": -0.797, "PBE0": -0.092, "ωB97M-V": -0.076, "Hartree–Fock": 1.459, "MP2": 0.09, "CCSD(T)": 0.234, "ZBL": 2.513, "Kr–C": 0.746, "Molière": 0.726}, {"distance_Å": 2.6, "r²SCAN": -1.262, "LDA": -1.771, "PBE0": -1.207, "ωB97M-V": -1.252, "Hartree–Fock": 0.075, "MP2": -1.062, "CCSD(T)": -0.965, "ZBL": 1.503, "Kr–C": 0.354, "Molière": 0.327}], "closest_approach": {"about": "The turning point of a head-on collision with that energy in the centre-of-mass frame, by interpolating each method's energies.", "values": [{"energy_eV": 1, "distance_Å": {"r²SCAN": 2.281, "LDA": 2.211, "PBE0": 2.282, "ωB97M-V": 2.288, "Hartree–Fock": 2.443, "MP2": 2.301, "CCSD(T)": 2.317, "ZBL": 2.762, "Kr–C": 2.322, "Molière": 2.32}, "formulas'_errors_in_%_of_r²SCAN's_distance": {"ZBL": 21.1, "Kr–C": 1.8, "Molière": 1.7}, "of_the_methods_but_Hartree–Fock": {"spread_in_%_of_r²SCAN's_distance": 4.6, "against_ZBL": "all stop the atoms closer together"}}, {"energy_eV": 3, "distance_Å": {"r²SCAN": 2.139, "LDA": 2.084, "PBE0": 2.138, "ωB97M-V": 2.146, "Hartree–Fock": 2.266, "MP2": 2.153, "CCSD(T)": 2.167, "ZBL": 2.333, "Kr–C": 2.032, "Molière": 2.049}, "formulas'_errors_in_%_of_r²SCAN's_distance": {"ZBL": 9.1, "Kr–C": -5.0, "Molière": -4.2}, "of_the_methods_but_Hartree–Fock": {"spread_in_%_of_r²SCAN's_distance": 3.9, "against_ZBL": "all stop the atoms closer together"}}, {"energy_eV": 10, "distance_Å": {"r²SCAN": 1.874, "LDA": 1.839, "PBE0": 1.872, "ωB97M-V": 1.88, "Hartree–Fock": 1.944, "MP2": 1.879, "CCSD(T)": 1.889, "ZBL": 1.898, "Kr–C": 1.721, "Molière": 1.757}, "formulas'_errors_in_%_of_r²SCAN's_distance": {"ZBL": 1.3, "Kr–C": -8.2, "Molière": -6.3}, "of_the_methods_but_Hartree–Fock": {"spread_in_%_of_r²SCAN's_distance": 2.7, "against_ZBL": "all stop the atoms closer together"}}, {"energy_eV": 30, "distance_Å": {"r²SCAN": 1.571, "LDA": 1.552, "PBE0": 1.569, "ωB97M-V": 1.573, "Hartree–Fock": 1.598, "MP2": 1.571, "CCSD(T)": 1.576, "ZBL": 1.544, "Kr–C": 1.444, "Molière": 1.496}, "formulas'_errors_in_%_of_r²SCAN's_distance": {"ZBL": -1.7, "Kr–C": -8.0, "Molière": -4.8}, "of_the_methods_but_Hartree–Fock": {"spread_in_%_of_r²SCAN's_distance": 1.5, "against_ZBL": "all stop the atoms farther apart"}}, {"energy_eV": 100, "distance_Å": {"r²SCAN": 1.239, "LDA": 1.23, "PBE0": 1.238, "ωB97M-V": 1.24, "Hartree–Fock": 1.25, "MP2": 1.239, "CCSD(T)": 1.241, "ZBL": 1.206, "Kr–C": 1.154, "Molière": 1.218}, "formulas'_errors_in_%_of_r²SCAN's_distance": {"ZBL": -2.7, "Kr–C": -6.8, "Molière": -1.7}, "of_the_methods_but_Hartree–Fock": {"spread_in_%_of_r²SCAN's_distance": 0.9, "against_ZBL": "all stop the atoms farther apart"}}, {"energy_eV": 300, "distance_Å": {"r²SCAN": 0.951, "LDA": 0.947, "PBE0": 0.95, "ωB97M-V": 0.951, "Hartree–Fock": 0.955, "MP2": 0.951, "CCSD(T)": 0.952, "ZBL": 0.937, "Kr–C": 0.906, "Molière": 0.974}, "formulas'_errors_in_%_of_r²SCAN's_distance": {"ZBL": -1.4, "Kr–C": -4.7, "Molière": 2.5}, "of_the_methods_but_Hartree–Fock": {"spread_in_%_of_r²SCAN's_distance": 0.5, "against_ZBL": "all stop the atoms farther apart"}}, {"energy_eV": 1000, "distance_Å": {"r²SCAN": 0.695, "LDA": 0.693, "PBE0": 0.695, "ωB97M-V": 0.695, "Hartree–Fock": 0.697, "MP2": 0.696, "CCSD(T)": 0.696, "ZBL": 0.683, "Kr–C": 0.664, "Molière": 0.723}, "formulas'_errors_in_%_of_r²SCAN's_distance": {"ZBL": -1.8, "Kr–C": -4.5, "Molière": 4.0}, "of_the_methods_but_Hartree–Fock": {"spread_in_%_of_r²SCAN's_distance": 0.4, "against_ZBL": "all stop the atoms farther apart"}}, {"energy_eV": 3000, "distance_Å": {"r²SCAN": 0.4874, "LDA": 0.4866, "PBE0": 0.4873, "ωB97M-V": 0.4875, "Hartree–Fock": 0.4881, "MP2": 0.4878, "CCSD(T)": 0.4879, "ZBL": 0.4878, "Kr–C": 0.4765, "Molière": 0.514}, "formulas'_errors_in_%_of_r²SCAN's_distance": {"ZBL": 0.1, "Kr–C": -2.2, "Molière": 5.4}, "of_the_methods_but_Hartree–Fock": {"spread_in_%_of_r²SCAN's_distance": 0.3, "against_ZBL": "they disagree on the sign"}}]}, "momentum_transfer_cross_section": {"about": "The classical scattering integral of 1 − cos θ over the impact area, at that energy in the centre-of-mass frame, by our own quadrature. A calculated curve counts only where it's positive, so the pair's attraction is left out. The nuclear stopping is the energy that the moving atom loses to one at rest, integrated over the impact area, and so is that area times half its loss in a head-on collision. It's for the elements' mean masses, and leaves out electronic stopping.", "values": [{"energy_eV": 100, "area_Å²": {"r²SCAN": 5.64, "LDA": 5.55, "PBE0": 5.63, "ωB97M-V": 5.65, "Hartree–Fock": 5.75, "MP2": 5.63, "CCSD(T)": 5.66, "ZBL": 5.29, "Kr–C": 4.8, "Molière": 5.27}, "formulas'_errors_in_%_of_r²SCAN's_area": {"ZBL": -6.1, "Kr–C": -14.9, "Molière": -6.5}, "nuclear_stopping": {"Rb on Te": {"energy_in_the_laboratory_eV": 167, "eV_Å²": {"r²SCAN": 452.0, "ZBL": 425.0}}, "Te on Rb": {"energy_in_the_laboratory_eV": 249, "eV_Å²": {"r²SCAN": 675.0, "ZBL": 634.0}}}}, {"energy_eV": 300, "area_Å²": {"r²SCAN": 3.42, "LDA": 3.39, "PBE0": 3.42, "ωB97M-V": 3.43, "Hartree–Fock": 3.46, "MP2": 3.42, "CCSD(T)": 3.43, "ZBL": 3.27, "Kr–C": 3.05, "Molière": 3.47}, "formulas'_errors_in_%_of_r²SCAN's_area": {"ZBL": -4.5, "Kr–C": -11.0, "Molière": 1.5}, "nuclear_stopping": {"Rb on Te": {"energy_in_the_laboratory_eV": 501, "eV_Å²": {"r²SCAN": 823.0, "ZBL": 786.0}}, "Te on Rb": {"energy_in_the_laboratory_eV": 748, "eV_Å²": {"r²SCAN": 1230.0, "ZBL": 1170.0}}}}, {"energy_eV": 1000, "area_Å²": {"r²SCAN": 1.85, "LDA": 1.85, "PBE0": 1.85, "ωB97M-V": 1.86, "Hartree–Fock": 1.87, "MP2": 1.86, "CCSD(T)": 1.86, "ZBL": 1.79, "Kr–C": 1.69, "Molière": 2.0}, "formulas'_errors_in_%_of_r²SCAN's_area": {"ZBL": -3.2, "Kr–C": -8.6, "Molière": 7.8}, "nuclear_stopping": {"Rb on Te": {"energy_in_the_laboratory_eV": 1670, "eV_Å²": {"r²SCAN": 1490.0, "ZBL": 1440.0}}, "Te on Rb": {"energy_in_the_laboratory_eV": 2493, "eV_Å²": {"r²SCAN": 2220.0, "ZBL": 2150.0}}}}, {"energy_eV": 3000, "area_Å²": {"r²SCAN": 0.972, "LDA": 0.969, "PBE0": 0.972, "ωB97M-V": 0.973, "Hartree–Fock": 0.975, "MP2": 0.974, "CCSD(T)": 0.974, "ZBL": 0.955, "Kr–C": 0.908, "Molière": 1.07}, "formulas'_errors_in_%_of_r²SCAN's_area": {"ZBL": -1.8, "Kr–C": -6.6, "Molière": 10.4}, "nuclear_stopping": {"Rb on Te": {"energy_in_the_laboratory_eV": 5009, "eV_Å²": {"r²SCAN": 2340.0, "ZBL": 2300.0}}, "Te on Rb": {"energy_in_the_laboratory_eV": 7479, "eV_Å²": {"r²SCAN": 3490.0, "ZBL": 3430.0}}}}]}, "electronic_states": {"about": "In r²SCAN. The screening is the energy as a share of the bare nuclei's repulsion. The spin is the excess of electrons with one spin over those with the other, or 2S. Where S² is well over S(S + 1), the determinant mixes several spin states, and its spin needn't be the true ground state's. Other methods' spins are given where their lowest configuration's differs. A dipole is positive if the second atom's end is. The next configuration's energy is over the lowest's, and is given only where one that was run lies within 1 eV. It has to differ in its numbers of σ, π, δ or φ electrons, or of doubly filled orbitals.", "values": [{"distance_Å": 0.3, "screening": 0.122, "electrons": "32 σ, 38 π, 15 δ, 4 φ", "spin": 3, "S²": 3.77, "highest_filled_level_eV": -3.41, "dipole_D": -2.26, "next_configuration_eV": 0.64, "starts_tried": 17}, {"distance_Å": 0.35, "screening": 0.0973, "electrons": "32 σ, 38 π, 15 δ, 4 φ", "spin": 3, "S²": 3.76, "highest_filled_level_eV": -3.59, "dipole_D": -3.39, "spin_in_other_methods": {"LDA": 1}, "next_configuration_eV": 0.53, "starts_tried": 23}, {"distance_Å": 0.4, "screening": 0.077, "electrons": "34 σ, 36 π, 15 δ, 4 φ", "spin": 1, "S²": 0.75, "highest_filled_level_eV": -2.45, "dipole_D": -2.62, "spin_in_other_methods": {"Hartree–Fock": 3}, "next_configuration_eV": 0.19, "starts_tried": 26}, {"distance_Å": 0.45, "screening": 0.0615, "electrons": "35 σ, 36 π, 15 δ, 3 φ", "spin": 3, "S²": 3.76, "highest_filled_level_eV": -3.22, "dipole_D": -0.58, "spin_in_other_methods": {"Hartree–Fock": 5}, "next_configuration_eV": 0.27, "starts_tried": 32}, {"distance_Å": 0.5, "screening": 0.0502, "electrons": "35 σ, 38 π, 14 δ, 2 φ", "spin": 7, "S²": 15.75, "highest_filled_level_eV": -3.88, "dipole_D": -2.43, "spin_in_other_methods": {"LDA": 3, "PBE0": 5, "ωB97M-V": 3}, "next_configuration_eV": 0.03, "starts_tried": 32}, {"distance_Å": 0.6, "screening": 0.035, "electrons": "36 σ, 39 π, 14 δ", "spin": 3, "S²": 3.77, "highest_filled_level_eV": -3.68, "dipole_D": -2.57, "next_configuration_eV": 0.53, "starts_tried": 19}, {"distance_Å": 0.7, "screening": 0.0246, "electrons": "36 σ, 40 π, 13 δ", "spin": 1, "S²": 0.75, "highest_filled_level_eV": -3.9, "dipole_D": -3.32, "next_configuration_eV": 0.44, "starts_tried": 18}, {"distance_Å": 0.8, "screening": 0.0171, "electrons": "36 σ, 40 π, 13 δ", "spin": 1, "S²": 0.75, "highest_filled_level_eV": -3.28, "dipole_D": -3.05, "starts_tried": 15}, {"distance_Å": 0.9, "screening": 0.0121, "electrons": "36 σ, 40 π, 13 δ", "spin": 1, "S²": 0.75, "highest_filled_level_eV": -3.01, "dipole_D": -3.19, "starts_tried": 14}, {"distance_Å": 1.0, "screening": 0.00884, "electrons": "36 σ, 40 π, 13 δ", "spin": 1, "S²": 0.75, "highest_filled_level_eV": -2.74, "dipole_D": -3.48, "starts_tried": 14}, {"distance_Å": 1.1, "screening": 0.0066, "electrons": "36 σ, 40 π, 13 δ", "spin": 1, "S²": 0.75, "highest_filled_level_eV": -2.42, "dipole_D": -3.69, "next_configuration_eV": 0.81, "starts_tried": 14}, {"distance_Å": 1.2, "screening": 0.00499, "electrons": "36 σ, 40 π, 13 δ", "spin": 1, "S²": 0.75, "highest_filled_level_eV": -2.09, "dipole_D": -3.71, "next_configuration_eV": 0.25, "starts_tried": 11}, {"distance_Å": 1.3, "screening": 0.00376, "electrons": "37 σ, 40 π, 12 δ", "spin": 1, "S²": 0.75, "highest_filled_level_eV": -2.85, "dipole_D": -0.71, "next_configuration_eV": 0.29, "starts_tried": 10}, {"distance_Å": 1.4, "screening": 0.00281, "electrons": "37 σ, 40 π, 12 δ", "spin": 1, "S²": 0.75, "highest_filled_level_eV": -2.84, "dipole_D": -0.9, "next_configuration_eV": 0.75, "starts_tried": 8}, {"distance_Å": 1.5, "screening": 0.0021, "electrons": "37 σ, 40 π, 12 δ", "spin": 1, "S²": 0.75, "highest_filled_level_eV": -2.82, "dipole_D": -0.95, "starts_tried": 8}, {"distance_Å": 1.6, "screening": 0.00156, "electrons": "37 σ, 40 π, 12 δ", "spin": 1, "S²": 0.75, "highest_filled_level_eV": -2.82, "dipole_D": -0.84, "starts_tried": 8}, {"distance_Å": 1.8, "screening": 0.000859, "electrons": "37 σ, 40 π, 12 δ", "spin": 1, "S²": 0.75, "highest_filled_level_eV": -2.85, "dipole_D": -1.78, "starts_tried": 8}, {"distance_Å": 2.0, "screening": 0.000432, "electrons": "37 σ, 40 π, 12 δ", "spin": 1, "S²": 0.75, "highest_filled_level_eV": -3.24, "dipole_D": -4.77, "starts_tried": 7}, {"distance_Å": 2.2, "screening": 0.000161, "electrons": "37 σ, 40 π, 12 δ", "spin": 1, "S²": 0.76, "highest_filled_level_eV": -3.91, "dipole_D": -6.55, "starts_tried": 6}, {"distance_Å": 2.4, "screening": -1.06e-05, "electrons": "37 σ, 40 π, 12 δ", "spin": 1, "S²": 0.76, "highest_filled_level_eV": -4.35, "dipole_D": -7.6, "starts_tried": 7}, {"distance_Å": 2.6, "screening": -0.000118, "electrons": "37 σ, 40 π, 12 δ", "spin": 1, "S²": 0.76, "highest_filled_level_eV": -4.13, "dipole_D": -8.48, "next_configuration_eV": 0.46, "starts_tried": 7}]}, "convergence_with_the_basis": [{"distance_Å": 0.5, "r²SCAN_eV": {"double_zeta": 2810.9, "triple_zeta": 2783.2, "quadruple_zeta": 2775.7}, "triple_over_quadruple_in_%": 0.3}, {"distance_Å": 1.0, "r²SCAN_eV": {"double_zeta": 246.8, "triple_zeta": 244.8, "quadruple_zeta": 244.1}, "triple_over_quadruple_in_%": 0.3}, {"distance_Å": 1.6, "r²SCAN_eV": {"double_zeta": 27.25, "triple_zeta": 27.02, "quadruple_zeta": 26.89}, "triple_over_quadruple_in_%": 0.5}, {"distance_Å": 2.2, "r²SCAN_eV": {"double_zeta": 2.049, "triple_zeta": 2.032, "quadruple_zeta": 2.003}, "triple_over_quadruple_in_%": 1.5}], "against_VASP": {"about": "How close VASP's PAW files can come. These are other runs than those above: r²SCAN without spin and with Fermi smearing of 0.3 eV, for the pair and its atoms, so that both codes treat spin and occupations alike. The values are free energies. VASP had its PBE-made files, a cubic box of 11 Å and the stated cutoff. Its error is against PySCF with all electrons, and includes those of its frozen cores, its overlapping spheres, its cutoff and its box, and that of PySCF's basis. The box's reached 3.5% in tests with Cs, at 3 eV. VASP's error is given as a percentage only where the all-electron repulsion is over 3 eV. A null is a run that didn't converge or finish, as VASP's may not where its spheres overlap far.", "values": [{"distance_Å": 1.0, "all_electrons_eV": 244.8, "VASP_eV": {"Rb_pv and Te at 400 eV": 67.72, "Rb_sv and Te at 400 eV": 151.6, "Rb_sv_GW and Te_sv_GW at 900 eV": 275.3}, "error_in_%": {"Rb_pv and Te at 400 eV": -72.3, "Rb_sv and Te at 400 eV": -38.1, "Rb_sv_GW and Te_sv_GW at 900 eV": 12.4}}, {"distance_Å": 1.1, "all_electrons_eV": 166.2, "VASP_eV": {"Rb_pv and Te at 400 eV": 49.73, "Rb_sv and Te at 400 eV": 115.1, "Rb_sv_GW and Te_sv_GW at 900 eV": 187.1}, "error_in_%": {"Rb_pv and Te at 400 eV": -70.1, "Rb_sv and Te at 400 eV": -30.8, "Rb_sv_GW and Te_sv_GW at 900 eV": 12.6}}, {"distance_Å": 1.2, "all_electrons_eV": 114.9, "VASP_eV": {"Rb_pv and Te at 400 eV": 38.39, "Rb_sv and Te at 400 eV": 89.63, "Rb_sv_GW and Te_sv_GW at 900 eV": 125.1}, "error_in_%": {"Rb_pv and Te at 400 eV": -66.6, "Rb_sv and Te at 400 eV": -22.0, "Rb_sv_GW and Te_sv_GW at 900 eV": 8.8}}, {"distance_Å": 1.3, "all_electrons_eV": 79.95, "VASP_eV": {"Rb_pv and Te at 400 eV": 30.95, "Rb_sv and Te at 400 eV": 69.63, "Rb_sv_GW and Te_sv_GW at 900 eV": 83.28}, "error_in_%": {"Rb_pv and Te at 400 eV": -61.3, "Rb_sv and Te at 400 eV": -12.9, "Rb_sv_GW and Te_sv_GW at 900 eV": 4.2}}, {"distance_Å": 1.4, "all_electrons_eV": 55.61, "VASP_eV": {"Rb_pv and Te at 400 eV": 25.64, "Rb_sv and Te at 400 eV": 52.47, "Rb_sv_GW and Te_sv_GW at 900 eV": 56.21}, "error_in_%": {"Rb_pv and Te at 400 eV": -53.9, "Rb_sv and Te at 400 eV": -5.7, "Rb_sv_GW and Te_sv_GW at 900 eV": 1.1}}, {"distance_Å": 1.5, "all_electrons_eV": 38.69, "VASP_eV": {"Rb_pv and Te at 400 eV": 21.43, "Rb_sv and Te at 400 eV": 38.25, "Rb_sv_GW and Te_sv_GW at 900 eV": 38.54}, "error_in_%": {"Rb_pv and Te at 400 eV": -44.6, "Rb_sv and Te at 400 eV": -1.1, "Rb_sv_GW and Te_sv_GW at 900 eV": -0.4}}, {"distance_Å": 1.6, "all_electrons_eV": 27.0, "VASP_eV": {"Rb_pv and Te at 400 eV": 17.81, "Rb_sv and Te at 400 eV": 27.36, "Rb_sv_GW and Te_sv_GW at 900 eV": 26.79}, "error_in_%": {"Rb_pv and Te at 400 eV": -34.0, "Rb_sv and Te at 400 eV": 1.3, "Rb_sv_GW and Te_sv_GW at 900 eV": -0.8}}, {"distance_Å": 1.8, "all_electrons_eV": 13.21, "VASP_eV": {"Rb_pv and Te at 400 eV": 11.54, "Rb_sv and Te at 400 eV": 13.63, "Rb_sv_GW and Te_sv_GW at 900 eV": 13.18}, "error_in_%": {"Rb_pv and Te at 400 eV": -12.6, "Rb_sv and Te at 400 eV": 3.2, "Rb_sv_GW and Te_sv_GW at 900 eV": -0.2}}, {"distance_Å": 2.0, "all_electrons_eV": 6.042, "VASP_eV": {"Rb_pv and Te at 400 eV": 6.216, "Rb_sv and Te at 400 eV": 6.283, "Rb_sv_GW and Te_sv_GW at 900 eV": 6.096}, "error_in_%": {"Rb_pv and Te at 400 eV": 2.9, "Rb_sv and Te at 400 eV": 4.0, "Rb_sv_GW and Te_sv_GW at 900 eV": 0.9}}, {"distance_Å": 2.2, "all_electrons_eV": 2.135, "VASP_eV": {"Rb_pv and Te at 400 eV": 2.527, "Rb_sv and Te at 400 eV": 2.277, "Rb_sv_GW and Te_sv_GW at 900 eV": 2.204}}, {"distance_Å": 2.4, "all_electrons_eV": -0.042, "VASP_eV": {"Rb_pv and Te at 400 eV": 0.258, "Rb_sv and Te at 400 eV": 0.063, "Rb_sv_GW and Te_sv_GW at 900 eV": 0.035}}]}, "run_times": ["a free atom's levels in PySCF, in r²SCAN and then Hartree–Fock, to choose its frozen core, 2 runs (1 atoms): 5 s each on 16 vCPUs (AMD EPYC).", "all-electron runs of a free atom in PySCF: a search of its configurations in r²SCAN, and then LDA, PBE0, ωB97M-V, Hartree–Fock, MP2 and CCSD(T), 2 runs (1 atoms): 30 to 67 s each on 16 vCPUs (AMD EPYC).", "all-electron runs of the pair at each distance in PySCF: a search of its configurations in r²SCAN, and then LDA, PBE0, ωB97M-V, Hartree–Fock, MP2 and CCSD(T) (2 atoms): 5,370 s on 32 vCPUs (AMD EPYC).", "a search of the pair's configurations, in all-electron Hartree–Fock in PySCF (2 atoms): 1,416 s on 16 vCPUs (AMD EPYC).", "all-electron r²SCAN single points without spin in PySCF, of the pair and its atoms (2 atoms): 144 s on 16 vCPUs (AMD EPYC)."]}